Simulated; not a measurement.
{"property": "formation energy and charge levels of a defect in a 2D semiconductor or insulator", "host": "monolayer h-BN (honeycomb)", "formula": "BN", "defect": "O on a site of N beside O on a site of N", "symbol": "O_N–O_N", "series": ["Atoms on a site of N, beside another of the same, in monolayer h-BN, with what is put in changing", "Monolayers with O on the site of an anion beside O on the site of an anion, with the host changing"], "method": "Plane-wave PAW DFT in our DFT code, on a free-standing monolayer that repeats only in its plane, with no symmetry and no vibrations. r²SCAN+rVV10 made 72 rough relaxations in a cell of 50 sites at one k-point, from different sites, remade bonds, random moves and net spins, and from the lowest neutral shapes among 120 relaxations in the learned potential PET-MAD and in another. r²SCAN+rVV10 relaxed the lowest few at each charge in the main cell of 162 sites at Γ, and HSE06, which has no dispersion here, relaxed the lowest few of those, and each charge's shape at the next. r²SCAN+rVV10 also tried HSE06's lowest. rev-vdW-DF2 relaxed only r²SCAN+rVV10's lowest, or failing that HSE06's. Each of these three functionals has its own lattice, which is held. Forces were brought under 0.025 eV/Å. The charges from −2 to +2 were tried. The screened hybrid is a single point on HSE06's structure. It is r²SCAN with a share of exact exchange that follows the sheet's calculated screening, from 18% at short range to 100% at long range. Spin–orbit coupling is only in the values that name it, which are single points with any moment along the normal. Each listed charge's lowest state in the main cell was tested by our DFT code's search for lower electronic states. A charged cell is corrected to a lone defect by our own form of the dielectric-slab correction (after Komsa and others, Phys. Rev. X 4, 031044), with r²SCAN+rVV10's static polarisabilities and the far atoms' potentials.", "lab_check_and_known_error": "This kind missed its lab check for levels, sites and ionisation energies, and passed it for the type of doping. The levels were measured by tunnelling in Mo and W dichalcogenides on substrates, while these sheets are free, and are themselves uncertain by 0.1 to 0.35 eV. With spin–orbit shifts added, HSE06's one-electron levels missed 21 measured depths by 0.30 eV on average (14% of the gap, against a mark of 10%), mostly by being shallower, and ordered 87% of clearly different pairs rightly. Its charge transition levels missed 12 by 0.29 eV (15%), the screened hybrid's by 0.27 (14%), and both ordered only 55% rightly. HSE06 had the measured type of doping in 24 of 26 cases, and the site, shape or spin in 10 of 14, some of them measured on thicker crystals, and two hosts' ionisation energies missed by 3% on average. Before doubtful measurements were set aside those were 25 of 29, 10 of 15 and, for three hosts, 6%. No formation energy was checked against a measurement. In r²SCAN+rVV10, and mostly in Mo and W dichalcogenides, a cell about twice as large moved formation energies and levels by 0.02 eV on average (under 1% of the mean energy or gap), though a shallow carrier's can move by 0.2. In that functional VASP repeated 49 formation energies to 0.02 eV on average (0.7% of their mean size), and 99 levels to under 0.01 eV (0.3% of the gap). In 59 cases from across this kind, a search with three times the starts found an HSE06 state that was over 0.1 eV lower (4% of a typical gap) at 10 of 195 charges, by up to 0.85 eV, though at none in a Mo or W dichalcogenide.", "definitions": "A defect counts as named while its guests stay near their sites and no other atom leaves its own by most of a bond. Other defects of the same atoms, such as swaps, weren't searched in full. Charge transition levels are thermodynamic, between the lowest shapes and spins found at each charge, and include the weakly screened energy of charging a sheet in vacuum. Of the band gaps, only the screened hybrid's and G₀W₀'s have that energy too, so a level just beyond another method's edge (a negative depth) can be inside a free sheet's gap. The screened hybrid's depths can be a few tenths of an eV too large, as its gap is mostly wider than G₀W₀'s and lacks spin–orbit coupling. A substrate or a dielectric would narrow the gap, and make donors and acceptors shallower. A carrier spreads over the cell if its mean weight on the outer half of the atoms is over 60% of that on all. A charge that is only such a carrier isn't counted, and a method that doesn't hold a charge has no value for its levels. A defect that is positive at mid-gap acts as a donor, and one that is negative as an acceptor, while a neutral one may still be a deep trap. There two charges are given where a level lies within 0.1 eV, and a neutral defect's spread carrier counts as given up. The screening length is 2π times the in-plane polarisability. One-electron levels are Kohn–Sham eigenvalues above that method's valence band, aligned by the far atoms with no charge correction. They're among the ten bands on either side of the last filled one, less those that spread over the cell. Without spin or spin–orbit coupling each holds two electrons. HSE06's solid reservoirs have r²SCAN+rVV10's cells, which are scaled to its own minimum unless they hold layers, chains or molecules. In a limit that is rich in one of the host's elements, the monolayer sets the other's, and no further compound is considered. A method in which the monolayer is unstable against its elements has no such limits. Heights count from the bent sheet, and nearest atoms are in Å from the defect's middle, with z along the normal. Moments are Hirshfeld's. A small v is a vacancy.", "notes": ["The bottom of this sheet's conduction band is a weakly bound state near the vacuum level, so depths from it are less sure.", "O_N–O_N(-1) bends or strains the whole cell, so its energy depends on the cell's size.", "At the charge -2, HSE06 didn't hold a further electron at the defect.", "In HSE06 the charge -1 is stable over less than 0.15 eV, which is within the method's error."], "host_values": {"lattice_constants_Å": {"HSE06": [2.495], "r²SCAN+rVV10": [2.499], "rev-vdW-DF2": [2.509]}, "bonds_in_HSE06_Å": {"B–N": [1.44]}, "band_gap_eV": {"HSE06": 5.67, "screened hybrid": 7.72, "r²SCAN+rVV10": 5.21, "rev-vdW-DF2": 4.36, "r²SCAN+rVV10 with spin–orbit coupling": 5.21, "G₀W₀ from r²SCAN, on HSE06's structure": 7.34}, "valence_band_from_the_vacuum_eV": {"HSE06": -6.57, "screened hybrid": -7.85, "r²SCAN+rVV10": -6.04, "rev-vdW-DF2": -5.97, "r²SCAN+rVV10 with spin–orbit coupling": -6.04}, "static_screening_length_in_r²SCAN+rVV10_Å": 8.6, "formation_energy_eV_per_formula_unit": {"HSE06": -2.67, "r²SCAN+rVV10": -2.69, "rev-vdW-DF2": -2.55}}, "formation_energy_when_neutral_eV": {"caution": "Some of these results are doubtful; see the notes after them.", "from O₂ gas and N₂ gas": {"HSE06": 0.88, "r²SCAN+rVV10": 0.83, "rev-vdW-DF2": 0.65}, "on the two limits": "They are lower bounds, since a guest's own compounds with the host's elements may form first, which can raise them by several eV.", "B-rich, with O from O₂ gas": {"HSE06": -4.46, "r²SCAN+rVV10": -4.55, "rev-vdW-DF2": -4.45}, "N-rich, with O from O₂ gas": {"HSE06": 0.88, "r²SCAN+rVV10": 0.83, "rev-vdW-DF2": 0.65}, "notes_on_the_results": {"caution": ["The defect bends or strains the whole cell, so its energies depend on the cell's size, and a substrate would change them."]}}, "energy_to_part_it_into_its_two_neutral_defects_eV": {"HSE06": 2.2, "r²SCAN+rVV10": 1.95, "rev-vdW-DF2": 2.04}, "charge_with_the_Fermi_level_at_mid_gap": {"HSE06": "0", "screened hybrid": "+1 or 0", "r²SCAN+rVV10": "0", "rev-vdW-DF2": "0"}, "charges_stable_within_the_gap": {"HSE06": [2, 1, 0, -1], "screened hybrid": [2, 1, 0, -1]}, "charge_transition_levels": [{"transition": "(+2/+1)", "from_the_vacuum_eV": {"HSE06": -5.65, "screened hybrid": -5.82, "r²SCAN+rVV10": -5.73, "rev-vdW-DF2": -5.77, "r²SCAN+rVV10 with spin–orbit coupling": -5.73}, "above_the_valence_band_eV": {"HSE06": 0.92, "screened hybrid": 2.03, "r²SCAN+rVV10": 0.31, "rev-vdW-DF2": 0.21, "r²SCAN+rVV10 with spin–orbit coupling": 0.31}, "below_the_conduction_band_eV": {"HSE06": 4.75, "screened hybrid": 5.69, "r²SCAN+rVV10": 4.89, "rev-vdW-DF2": 4.16, "r²SCAN+rVV10 with spin–orbit coupling": 4.89}}, {"transition": "(+1/0)", "from_the_vacuum_eV": {"HSE06": -4.2, "screened hybrid": -4.09, "r²SCAN+rVV10": -4.08, "rev-vdW-DF2": -4.43, "r²SCAN+rVV10 with spin–orbit coupling": -4.08}, "above_the_valence_band_eV": {"HSE06": 2.36, "screened hybrid": 3.76, "r²SCAN+rVV10": 1.96, "rev-vdW-DF2": 1.54, "r²SCAN+rVV10 with spin–orbit coupling": 1.96}, "below_the_conduction_band_eV": {"HSE06": 3.3, "screened hybrid": 3.96, "r²SCAN+rVV10": 3.24, "rev-vdW-DF2": 2.82, "r²SCAN+rVV10 with spin–orbit coupling": 3.24}}, {"transition": "(0/-1)", "from_the_vacuum_eV": {"HSE06": -1.04, "screened hybrid": -1.04, "r²SCAN+rVV10": -1.14, "rev-vdW-DF2": -1.42, "r²SCAN+rVV10 with spin–orbit coupling": -1.14}, "above_the_valence_band_eV": {"HSE06": 5.53, "screened hybrid": 6.81, "r²SCAN+rVV10": 4.9, "rev-vdW-DF2": 4.56, "r²SCAN+rVV10 with spin–orbit coupling": 4.9}, "below_the_conduction_band_eV": {"HSE06": 0.14, "screened hybrid": 0.91, "r²SCAN+rVV10": 0.3, "rev-vdW-DF2": -0.2, "r²SCAN+rVV10 with spin–orbit coupling": 0.3}}], "agreement_of_the_methods": "HSE06, r²SCAN+rVV10 and rev-vdW-DF2 agree on the sign of the formation energy from the elements, and span 0.23 eV, or 26% of the largest. HSE06, screened hybrid, r²SCAN+rVV10 and rev-vdW-DF2 agree on its charge at mid-gap, though a level lies close to there. From the vacuum, the 4 functionals' (+2/+1) levels span 0.17 eV, or 3% of HSE06's gap. From the vacuum, the 4 functionals' (+1/0) levels span 0.35 eV, or 6% of HSE06's gap. From the vacuum, the 4 functionals' (0/-1) levels span 0.38 eV, or 7% of HSE06's gap.", "states": [{"charge": 2, "method": "HSE06", "net_spin_μB": 0, "structure": "One O lies on a site of N, with 3 B at 1.44, 1.50 and 1.53 Å. One O lies on a site of N, with 3 B at 1.44, 1.50 and 1.53 Å. The two sites are 2.49 Å apart. The O and the other O are 2.45 Å apart.", "Bader_charges_e": ["O -1.64", "O -1.64"], "one_electron_levels_in_the_gap_eV": {"HSE06": ["4.00: empty, 69% on B, 17% on N, 14% on O", "4.26: empty, 73% on B, 20% on N, 7% on O", "4.56: empty, 49% on B, 26% on N, 24% on O", "4.76 (×2): empty, 72% on B, 23% on N", "5.28: empty, 70% on B, 25% on N, 5% on O", "5.57: empty, 72% on B, 27% on N", "5.63: empty, 72% on B, 25% on N"], "r²SCAN+rVV10 with spin–orbit coupling": ["3.26 (×2): empty", "3.53 (×2): empty", "4.01 (×6): empty", "4.54 (×2): empty", "4.81 (×2): empty", "4.88 (×2): empty", "4.96 (×2): empty", "5.11 (×2): empty"]}, "charge_correction_eV": 3.55, "nearest_atoms": ["O 0.61 -1.06 -0.01", "O -0.61 1.06 0.00", "B -0.65 -0.38 -0.01", "B 1.92 -0.34 -0.01", "B 0.67 1.84 0.00", "B -1.93 1.84 0.01", "B 0.62 -2.59 -0.02", "N -1.84 -1.06 0.00", "N 1.85 1.07 -0.01", "N 3.10 -1.08 -0.02", "N 0.62 3.23 0.01", "N -1.86 3.23 0.01", "N 1.87 -3.23 -0.03", "N -3.11 1.08 0.01", "N -0.62 -3.23 -0.02", "B -1.88 -2.54 -0.01", "B -3.14 -0.36 0.01", "B -0.63 3.98 0.01", "B 3.13 -2.53 -0.03"]}, {"charge": 1, "method": "HSE06", "net_spin_μB": 1, "structure": "One O lies 0.08 Å along the normal from a site of N, with 3 B at 1.45, 1.47 and 1.56 Å. One O lies 0.08 Å along the normal from a site of N, with 3 B at 1.45, 1.47 and 1.56 Å. The two sites are 2.49 Å apart. The sheet bends by 0.2 Å across the cell. The O and the other O are 2.54 Å apart.", "largest_moments_μB": ["B 0.62", "O 0.08", "O 0.08", "N 0.07"], "Bader_charges_e": ["O -1.66", "O -1.66"], "one_electron_levels_in_the_gap_eV": {"HSE06": ["1.76: up, filled, 70% on B, 16% on N, 15% on O", "5.10: up, empty, 74% on B, 19% on N, 6% on O", "5.51: up, empty, 70% on B, 24% on N, 6% on O", "5.55: up, empty, 76% on B, 21% on N", "5.65: up, empty, 52% on B, 42% on N, 6% on O", "4.99: down, empty, 67% on B, 19% on N, 14% on O", "5.13: down, empty, 74% on B, 19% on N, 6% on O", "5.57 (×2): down, empty, 74% on B, 22% on N"], "r²SCAN+rVV10 with spin–orbit coupling": ["1.61: filled", "4.34: empty", "4.38 (×2): empty", "4.77 (×2): empty", "4.82 (×2): empty", "4.97 (×2): empty", "5.15: empty", "5.20: empty"]}, "charge_correction_eV": 0.86, "nearest_atoms": ["O 0.63 -1.10 0.07", "O -0.63 1.10 0.05", "B 1.88 -0.37 0.09", "B 0.62 1.82 0.06", "B 0.62 -2.57 0.08", "B -1.91 1.82 0.04", "B -0.65 -0.38 -0.44", "N 1.82 1.05 0.07", "N 3.09 -1.09 0.12", "N 0.60 3.22 0.07", "N -1.88 3.23 0.06", "N 1.86 -3.24 0.11", "N -3.11 1.07 0.01", "N -0.62 -3.23 0.04", "N -1.86 -1.08 -0.06", "B 3.12 -2.54 0.11", "B -0.64 3.97 0.05", "B -1.89 -2.51 0.02", "B -3.12 -0.38 0.01"], "next_states_found": [{"higher_by_eV": {"HSE06": 1.04}, "net_spin_μB": 1, "structure": "One O lies 0.25 Å along the normal and 0.12 Å sideways from a site of N, with 2 B at 1.37 and 1.42 Å. From it, that site's other neighbours are 1 B at 1.85 Å. One O lies on a site of N, with 3 B at 1.47 and 1.49 (×2) Å. The two sites are 2.50 Å apart. The sheet bends by 0.3 Å across the cell. The O and the other O are 2.41 Å apart."}]}, {"charge": 0, "method": "HSE06", "net_spin_μB": 0, "structure": "One B lies 0.37 Å along the normal and 0.85 Å sideways from a site of N, with 1 O at 1.37 Å, 1 N at 1.50 Å and 1 B at 1.71 Å. From it, that site's other neighbours are 1 B at 2.26 Å. One O lies 1.09 Å along the normal and 0.60 Å sideways from a site of N, with 2 B at 1.37 and 1.41 Å. One O lies 0.24 Å along the normal and 0.16 Å sideways from a site of N, with 2 B at 1.37 Å. A site of B is empty. The sheet bends by 0.6 Å across the cell. The O and the other O are 2.54 Å apart.", "Bader_charges_e": ["B +1.60", "O -1.63", "O -1.62"], "one_electron_levels_in_the_gap_eV": {"HSE06": ["0.17: filled, 47% on B, 35% on N, 18% on O", "5.06: empty, 75% on B, 17% on N, 8% on O"], "r²SCAN+rVV10 with spin–orbit coupling": ["0.30 (×2): filled", "4.23 (×2): empty"]}, "nearest_atoms": ["B -0.18 -0.79 0.42", "O 0.64 -0.11 1.27", "O -0.54 1.61 -0.18", "B -1.76 2.21 -0.03", "B 0.66 2.25 -0.03", "B 1.86 0.17 0.63", "N -1.67 -0.85 0.25", "B 0.53 -2.23 -0.18", "B -1.84 -2.25 -0.11", "B -2.91 -0.05 0.21", "N 1.89 1.53 0.16", "N -2.96 1.42 0.13", "N -0.64 -3.00 -0.39", "N 0.68 3.68 -0.09", "N -1.81 3.64 -0.04", "N 3.05 -0.67 0.46", "N 1.83 -2.86 -0.07", "B -0.57 4.38 -0.09", "B 3.05 -2.12 0.22"], "next_states_found": [{"higher_by_eV": {"HSE06": 0.81}, "net_spin_μB": 0, "structure": "One B lies 1.45 Å along the normal and 0.59 Å sideways from a site of B, with 1 N at 1.39 Å. One O lies 0.13 Å along the normal and 0.11 Å sideways from a site of N, with 2 B at 1.37 Å. One O lies 0.12 Å along the normal and 0.11 Å sideways from a site of N, with 2 B at 1.37 Å. The sheet bends by 0.5 Å across the cell. The O and the other O are 2.70 Å apart."}]}, {"charge": -1, "method": "HSE06", "net_spin_μB": 1, "structure": "One B lies 0.50 Å along the normal and 0.76 Å sideways from a site of N, with 1 O at 1.41 Å, 1 N at 1.58 Å and 1 B at 1.63 Å. From it, that site's other neighbours are 1 B at 2.10 Å. One O lies 1.26 Å along the normal and 0.77 Å sideways from a site of N, with 2 B at 1.41 Å. One O lies 0.29 Å along the normal and 0.16 Å sideways from a site of N, with 2 B at 1.37 Å. A site of B is empty. The sheet bends by 0.5 Å across the cell. The O and the other O are 2.65 Å apart.", "largest_moments_μB": ["B 0.25", "B 0.22", "B 0.10", "O 0.10"], "Bader_charges_e": ["B +1.32", "O -1.70", "O -1.62"], "one_electron_levels_in_the_gap_eV": {"HSE06": ["0.08: up, filled, 76% on N, 18% on B, 6% on O", "0.47: up, filled, 81% on N, 17% on B", "1.04: up, filled, 47% on B, 29% on N, 24% on O", "4.58: up, filled, 73% on B, 16% on N, 10% on O", "0.13: down, filled, 77% on N, 17% on B, 5% on O", "0.51: down, filled, 82% on N, 16% on B", "1.26: down, filled, 53% on B, 24% on N, 23% on O"], "r²SCAN+rVV10 with spin–orbit coupling": ["0.00: filled", "0.12: filled", "0.17 (×2): filled", "0.52 (×2): filled", "1.14: filled", "1.36: filled", "4.22: filled"]}, "charge_correction_eV": 0.94, "nearest_atoms": ["B -0.12 -0.82 0.57", "O 0.68 0.02 1.37", "O -0.59 1.57 -0.36", "B -1.79 2.17 -0.12", "B 0.63 2.20 -0.27", "N -1.68 -0.87 0.32", "B 1.76 0.12 0.47", "B 0.51 -2.22 0.03", "B -2.90 -0.09 0.22", "B -1.84 -2.25 -0.08", "N -2.98 1.39 0.11", "N 1.85 1.46 -0.13", "N -1.84 3.61 -0.13", "N 0.64 3.64 -0.32", "N 3.02 -0.70 0.40", "N -0.65 -3.01 -0.36", "N 1.82 -2.90 0.09", "B -0.60 4.34 -0.23", "B 3.03 -2.15 0.28"]}], "lowest_neutral_shapes_of_the_search": [{"method": "r²SCAN+rVV10, roughly, in the small cell", "above_the_lowest_eV": 0.0, "net_spin_μB": 0, "structure": "One B lies 0.33 Å along the normal and 0.84 Å sideways from a site of N, with 1 O at 1.37 Å, 1 N at 1.52 Å and 1 B at 1.71 Å. From it, that site's other neighbours are 1 B at 2.26 Å. One O lies 1.10 Å along the normal and 0.58 Å sideways from a site of N, with 2 B at 1.37 and 1.41 Å. One O lies 0.19 Å along the normal and 0.15 Å sideways from a site of N, with 2 B at 1.38 Å. A site of B is empty. The sheet bends by 0.4 Å across the cell. The O and the other O are 2.55 Å apart."}, {"method": "r²SCAN+rVV10, roughly, in the small cell", "above_the_lowest_eV": 0.64, "net_spin_μB": 0, "structure": "One B lies 1.43 Å along the normal and 0.59 Å sideways from a site of B, with 1 N at 1.39 Å. One O lies 0.15 Å along the normal and 0.11 Å sideways from a site of N, with 2 B at 1.38 Å. One O lies 0.15 Å along the normal and 0.11 Å sideways from a site of N, with 2 B at 1.38 Å. The sheet bends by 0.3 Å across the cell. The O and the other O are 2.70 Å apart."}, {"method": "r²SCAN+rVV10, roughly, in the small cell", "above_the_lowest_eV": 0.88, "net_spin_μB": 0, "structure": "One O lies 1.09 Å along the normal and 0.37 Å sideways from a site of N, with 2 B at 1.40 and 1.45 Å. From it, that site's other neighbours are 1 B at 2.25 Å. One O lies 0.17 Å along the normal and 0.09 Å sideways from a site of N, with 2 B at 1.42 and 1.44 Å. From it, that site's other neighbours are 1 B at 1.84 Å. Around a taken site of N, B–B has closed from 2.50 to 1.94 Å. The two sites are 2.50 Å apart. The sheet bends by 0.4 Å across the cell. The O and the other O are 2.83 Å apart."}], "run_times": ["r²SCAN+rVV10 single point in our DFT code (50 atoms): 9 s on 4 vCPUs (AMD EPYC).", "r²SCAN+rVV10 rough relaxations of the search, up to eight in turn, in our DFT code, 16 runs (50 atoms): 28 to 3,187 s each on 4 vCPUs (AMD EPYC 9755).", "relaxations with a learned potential, and not DFT (50 atoms): 9 s on one shared H100.", "relaxations with the learned potential PET-MAD, and not DFT (50 atoms): 180 s on 16 vCPUs (AMD EPYC).", "r²SCAN+rVV10 single point in our DFT code, 6 runs (162 atoms): 28 to 139 s each on 16 vCPUs (AMD EPYC, AMD EPYC 9755, Intel Xeon 6975P-C).", "r²SCAN+rVV10 relaxation in our DFT code, 6 runs (162 atoms): 113 to 2,028 s each on 16 vCPUs (AMD EPYC 9755, Intel Xeon Platinum 8488C).", "HSE06 single point in our DFT code (162 atoms): 16 s on one H200.", "HSE06 relaxation in our DFT code, 9 runs (162 atoms): 12 to 102 s each on one H100.", "HSE06 search for a lower electronic state in our DFT code, 4 runs (162 atoms): 28 to 38 s each on one H100.", "r²SCAN+rVV10 search for a lower electronic state in our DFT code, 4 runs (162 atoms): 142 to 261 s each on 16 vCPUs (AMD EPYC 9755, Intel Xeon 6975P-C).", "screened hybrid single point in our DFT code (162 atoms): 33 s on one H200.", "screened hybrid single point with a search for a lower electronic state in our DFT code, 4 runs (162 atoms): 36 to 84 s each on one H100.", "rev-vdW-DF2 single point in our DFT code (162 atoms): 27 s on 16 vCPUs (AMD EPYC).", "rev-vdW-DF2 relaxation with a search for a lower electronic state in our DFT code, 4 runs (162 atoms): 84 to 561 s each on 16 vCPUs (AMD EPYC 9755, Intel Xeon 6975P-C, Intel Xeon Platinum 8488C).", "r²SCAN+rVV10 spin–orbit single point in our DFT code (162 atoms): 14 s on one H200.", "r²SCAN+rVV10 spin–orbit single point with a search for a lower electronic state in our DFT code, 4 runs (162 atoms): 10 to 28 s each on one H100."]}